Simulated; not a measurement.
{"formula": "MgTiPd2Sb2", "space_group": "I-42d", "property": "orbital make-up of the electronic states", "method": {"name": "r²SCAN, with Löwdin's projections of the states", "program": "our DFT code", "known_error": "In our tests on 61 crystals, our DFT code and VASP agreed within 0.05 eV on a centre and 1 point on a share nine times in ten, but another choice of orbitals often changes a share by 10 to 60% of itself, and typically moves a centre by 0.1 eV, or by 0.3 for an early metal's d and 0.7 for a metal's p."}, "notes": ["Our DFT code projects the states on free atoms' orbitals, made orthogonal by Löwdin's method, and our own script averages over energy, so counts and shares are approximate.", "A shell's centre is the mean energy of the middle 80% of its filled states, over all its element's atoms, and its marks are the means around their 10% and 90% points. Its count includes its share of the bonds, so a formally empty shell has one too.", "Energies are from the valence-band top, and states are counted down to −12 eV, or −17 for Ti 3d, Sb 5s and Sb 5p. A shell may have gaps between its marks, so its centre is a mean and needn't be a level. Weight in a distant band can pull a mark far out, and the centre too.", "The shares of the highest filled and the lowest empty state are means over any states that are degenerate with them. Those within 0.3 eV can differ, since a flatter band nearby can outweigh that state.", "The rest of the states lies in shells that aren't named, such as most elements' outer s, or in no orbital, as between the atoms. Most metals' empty p shells aren't projected on, so their neighbours' counts and shares take in part of that weight.", "These states are calculated without spin–orbit coupling, which would split Sb 5p."], "caution": "The crystal's structure or ground state is in some doubt; see the notes after the results.", "values": {"filled_shells": {"Ti 3d": {"electrons_per_atom": 2.8, "centre_eV": -2.07, "lower_mark_eV": -5.1, "upper_mark_eV": -0.4}, "Pd 4d": {"electrons_per_atom": 9.3, "centre_eV": -4.19, "lower_mark_eV": -5.4, "upper_mark_eV": -2.6}, "Sb 5s": {"electrons_per_atom": 1.6, "centre_eV": -10.09, "lower_mark_eV": -11.0, "upper_mark_eV": -5.0}, "Sb 5p": {"electrons_per_atom": 4.0, "centre_eV": -3.48, "lower_mark_eV": -5.8, "upper_mark_eV": -1.0}}, "shares_within_0.3_eV_of_the_valence_band_top_percent": {"Ti 3d": 70, "Sb 5p": 15, "Pd 4d": 7, "Sb 5s": 1, "the rest": 7}, "shares_within_0.3_eV_of_the_conduction_band_bottom_percent": {"Ti 3d": 67, "Pd 4d": 13, "Sb 5p": 10, "Sb 5s": 3, "the rest": 6}, "shares_of_the_highest_filled_state_percent": {"Ti 3d": 85, "Pd 4d": 4, "Sb 5p": 3, "Sb 5s": 1, "the rest": 8}, "shares_of_the_lowest_empty_state_percent": {"Ti 3d": 64, "Pd 4d": 17, "Sb 5p": 11, "Sb 5s": 2, "the rest": 7}}, "structure": {"cell": {"a": 6.217, "c": 12.524}, "sites": [["Mg", "4a", 0, 0, 0], ["Ti", "4b", 0, 0, 0.5], ["Pd", "8d", 0.267, 0.25, 0.125], ["Sb", "8c", 0, 0, 0.2459]], "relaxed_in": "r²SCAN", "starting_structure": "a calculated one from the Open Quantum Materials Database"}, "ground_state": {"method": "r²SCAN", "program": "our DFT code", "energy_above_hull_meV_per_atom": 0, "magnetic_order": "none"}, "notes_on_the_results": {"notes": ["The remaining notes are on the crystal's structure and ground state.", "Without spin–orbit coupling, a narrow gap in r²SCAN of a compound of Sb, Te, Hg or Tl can be too wide as well as too narrow."]}, "run_times": {"this_property": ["Our DFT code, r²SCAN single point with density of states (12 atoms, 6×6×6 k-mesh, 10×10×10 k-mesh for the density of states): 35 s on 16 vCPUs (AMD EPYC)."]}}